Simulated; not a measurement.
{"formula": "Ti2AgC", "space_group": "P6_3/mmc", "property": "electric field gradients and quadrupole couplings", "method": {"name": "r²SCAN", "program": "dft", "known_error": "In our tests on 74 crystals, none a known magnet or with a U, 83 quadrupole couplings lay typically 10% from the measured ones, but small ones can be far off, and in four salts with nearly degenerate d orbitals Fe's Mössbauer splittings were mostly 1.6 to 3 times too large."}, "notes": ["The gradients are for atoms at rest. Vzz is the tensor's principal value of largest size. A coupling is the size of eQVzz/h, for the isotope's tabulated quadrupole moment Q (Stone, IAEA, INDC(NDS)-0833, 2021).", "The gradients are those of the magnetic state, whose order, uneven filling of the orbitals or slight distortion can give a site a gradient or an asymmetry that the structure's symmetry forbids. Where it makes a site's atoms differ, the largest is given. An NQR line leaves out the hyperfine field of that order, which would split it."], "caution": "Some of these results are doubtful; see the notes after them.", "structure": {"cell": {"a": 3.042, "c": 14.092}, "sites": [["Ti", "4f", "1/3", "2/3", 0.582], ["Ag", "2c", "1/3", "2/3", 0.25], ["C", "2a", 0, 0, 0]], "relaxed_in": "r²SCAN", "starting_structure": "a calculated one, made by putting other elements into a structure from the Materials Project or the Crystallography Open Database and relaxing it with the learned potential PET-OMat"}, "values": {"sites": {"Ti": {"Vzz_1e21_V_per_m2": 2.34, "asymmetry": 0.0, "Vzz_axis": "along c", "isotope": "49Ti", "quadrupole_coupling_size_MHz": 14.0, "highest_NQR_line_MHz": 2.99}, "Ag": {"Vzz_1e21_V_per_m2": -6.52, "asymmetry": 0.0}, "C": {"Vzz_1e21_V_per_m2": 0.17, "asymmetry": 0.0}}}, "ground_state": {"method": "r²SCAN", "program": "dft", "energy_above_hull_meV_per_atom": 55, "magnetic_order": "ferromagnetic", "kind_of_order_is_decided_in_this_method": false}, "notes_on_the_results": {"notes": ["At Ag and C, a coarser mesh of k-points may change the gradient by up to a quarter, or by 0.04 × 10²¹ V/m² where it is small.", "The remaining notes are on the crystal's structure and ground state.", "The magnetic order is undecided, since a rougher run with opposed spins, which are slight within the atomic spheres, ended near or below parallel spins and wasn't followed up. DFT often gives a metal weak moments that the real one lacks, so this one's may not be real."]}, "run_times": {"this_property": ["r²SCAN single point with electric field gradients, 2 runs (8 atoms, spin-polarised): 27 s (2,205 k-points) and 58 s (4,374 k-points) on 16 vCPUs (Intel Xeon)."]}}